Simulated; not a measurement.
{"formula": "Si", "space_group": "Fd-3m", "property": "a dopant's or impurity's charge states, levels and formation energy", "of": {"defect": "Hf on Si's site"}, "series": ["Guests on Si's site in Si (Fd-3m)", "Hf on Si's site in different crystals"], "results": {"r²SCAN": {"method": {"name": "r²SCAN supercell at one k-point, searched from several starting structures in PBEsol, with more supplied afterwards, corrected for its size, and set against HSE06's band edges, with the energies of the states that are stable or nearly so from a larger supercell of 128 atoms at four k-points", "program": "VASP 6.6.1 for the supercells and the alignment of the band edges, and our DFT code for the host's permittivities, gap in HSE06 and competing phases, with our own scripts for the search, the relaxations and the size correction", "known_error": "As it's run here, against 33 measured levels of 4d and 5d metals on a site (21 in Si or Ge), this method was 0.18 eV off on average, or 14% of the gap (35% at worst), and mostly too high, where guessing mid-gap is 26% off. Any that it didn't find in the gap (5) count as at its edge. That passed our mark. The tests of the method as it's run here weren't blind: the calculation, and our rules for which values count, were refined after results on those cases had been seen, though nothing was fitted to them. Formation energies were checked only for 8 interstitial 3d metals in Si, and were 0.43 eV (16%) from measured ones on average, and mostly too low.", "formation_energies": "They are VASP's, all lowered by 0.01 eV, which is our DFT code's difference from it on single points at a charge of 0, each with its own elements. That is because VASP's PAW files here are lighter."}, "values": {"host_band_gap_in_HSE06_eV": 1.14, "stable_charges": [2, 0], "transition_levels": [{"charges": "+2/0", "above_valence_band_eV": 0.01, "below_conduction_band_eV": 1.13}], "formation_energy_with_fermi_level_at_valence_band_top_eV": {"+2": 4.17, "+1": 4.33, "0": 4.18, "-1": 6.15}, "formation_energy_with_fermi_level_in_mid_gap_eV": 4.18, "growth_for_these_energies": {"favours_the_defect": "most", "chemical_potentials_from_elements_at_0_K_eV": {"Hf": -1.72, "Si": 0.0}, "in_equilibrium_with": ["solid HfSi from the Materials Project"]}}, "bader_charges": {"method": "Bader's partition of r²SCAN's density in our DFT code, on VASP's structures and spins, in units of e. They are usually much smaller than formal charges.", "doubt": "For this defect, or for many in silicon, our DFT code warned of the partition, or left some electrons in basins without a nucleus. So all these charges may be far off.", "by_the_cell's_charge": {"+2": {"guest": 1.58, "atom_that_it_replaces": 0.0, "nearest_neighbours": [{"element": "Si", "count": 9, "mean_charge": -0.27, "in_the_perfect_crystal": 0.0}]}, "0": {"guest": 1.48, "atom_that_it_replaces": 0.0, "nearest_neighbours": [{"element": "Si", "count": 4, "mean_charge": -0.36, "in_the_perfect_crystal": 0.0}]}}}, "second_code": {"method": "Our DFT code repeated the stable states in r²SCAN as single points on VASP's structures and spins, with its own PAW files and its own energies of the elements. It then searched each for a lower electronic state, with the spin free and the atoms held. The structures, the band edges, any change in a larger supercell and any hydrogen-like estimate are taken from the first calculation, so those aren't checked.", "levels_above_valence_band": {"(+2/0)": {"VASP_eV": 0.01, "dft_eV": 0.01, "difference_as_percent_of_the_gap": 0.1}}, "formation_energy_from_the_elements_in_mid_gap": {"VASP_eV": 2.48, "dft_eV": 2.47, "difference_as_percent": -0.4}, "search_by_charge": {"+2": "It found no state more than 0.05 eV lower.", "0": "It found no state more than 0.05 eV lower."}}}, "HSE06": {"method": {"name": "HSE06 supercell at one k-point, with the atoms relaxed from where r²SCAN left them after a search in PBEsol, and from the structures that were supplied afterwards, and corrected for its size, with r²SCAN's changes of energy in a larger supercell of 128 atoms at four k-points", "program": "Our DFT code, after the semilocal runs in VASP 6.6.1, with our own scripts for the search, the relaxations and the size correction", "known_error": "As it's run here, against 33 measured levels of 4d and 5d metals on a site (21 in Si or Ge), this method was 0.12 eV off on average, or 10% of the gap (32% at worst), and mostly too high, where guessing mid-gap is 26% off. Any that it didn't find in the gap (6) count as at its edge. That passed our mark. The tests of the method as it's run here weren't blind: the calculation, and our rules for which values count, were refined after results on those cases had been seen, though nothing was fitted to them."}, "values": {"host_band_gap_eV": 1.14, "stable_charges": [0], "transition_levels": []}}, "DD-RSH-CAM": {"method": {"name": "DD-RSH-CAM supercell at one k-point, with the atoms relaxed from where r²SCAN left them after a search in PBEsol, and from the structures that were supplied afterwards, and corrected for its size, with r²SCAN's changes of energy in a larger supercell of 128 atoms at four k-points", "program": "Our DFT code, after the semilocal runs in VASP 6.6.1, with our own scripts for the search, the relaxations and the size correction", "known_error": "As it's run here, against 31 measured levels of 4d and 5d metals on a site (21 in Si or Ge), this method was 0.17 eV off on average, or 13% of the gap (32% at worst), and mostly too high, where guessing mid-gap is 25% off. Any that it didn't find in the gap (6) count as at its edge. That passed our mark. It gave no value for 2 more. The tests of the method as it's run here weren't blind: the calculation, and our rules for which values count, were refined after results on those cases had been seen, though nothing was fitted to them."}, "values": {"host_band_gap_eV": 1.09, "stable_charges": [0], "transition_levels": []}}}, "formation_energy_from_the_elements_in_mid_gap": {"about": "The guest comes from its element at 0 K, and any atom that it replaces returns to its own, so no compound limits their chemical potentials. The Fermi level is in the middle of HSE06's gap, and each method has its own lowest charge there. The elements have r²SCAN's structures and magnetic orders in each method, but for weak moments and moves worth under 0.05 eV, and any change that r²SCAN found in a larger supercell is added in each. Unless it's noted otherwise, the r²SCAN and rev-vdW-DF2 values are VASP's, shifted by our DFT code's difference from it on single points in r²SCAN. The HSE06 value comes from the same code and supercells as its levels, with no dispersion forces. The rev-vdW-DF2 value comes from single points in VASP on r²SCAN's structures and spins, at each charge within 0.5 eV of the lowest in r²SCAN. HSE06's and rev-vdW-DF2's formation energies haven't been checked against measurements. HSE06's value rests on elemental Hf, and a hybrid is poorly suited to a metal with partly filled d bands.", "r²SCAN": {"program": "VASP, shifted towards our DFT code", "charge": 0, "energy_eV": 2.47}, "HSE06": {"program": "our DFT code", "charge": 0, "energy_eV": 2.61, "by_charge_with_fermi_level_at_valence_band_top_eV": {"0": 2.61}}, "rev-vdW-DF2": {"program": "VASP, shifted towards our DFT code", "charge": 0, "energy_eV": 2.59}, "agreement": {"on_the_sign": "they agree", "spread_eV": 0.14, "spread_as_percent_of_the_mean_size": 5}}, "explaining_quantities": {"about": "These are for the first supercell, and the charges that came out stable, except those whose energy is only an estimate. Each functional relaxes from the last one's structure, and stops once it's predicted to gain under 8 meV more (16 in r²SCAN, after its first step), so distances may be a few hundredths of an Å off its own minimum, or still the last one's. One k-point can split bonds that should be equal, by as much as 6% for a soft centre in a narrow gap, and so a splitting of that size doesn't show a real distortion. A guest's move off its site may be false too. Orbitals are Kohn–Sham ones at the supercell's one k-point, which misses the band edges, and count from that functional's own valence-band top with no correction for the cell's charge, so they aren't transition levels. The nearest atoms needn't all be bonded.", "host_band_edges_on_r²SCAN's_structure_with_the_mean_potentials_aligned": {"r²SCAN": {"valence_band_top_eV": 0.0, "conduction_band_bottom_eV": 0.79}, "HSE06": {"valence_band_top_eV": -0.26, "conduction_band_bottom_eV": 0.88}}, "host_static_permittivity_in_r²SCAN_principal_values": [11.7, 11.7, 11.7], "r²SCAN": {"moments_and_shares": "within VASP's atomic spheres", "nearest_atoms_of_the_replaced_atom_Å": {"Si": [2.35, 2.35, 2.36, 2.36]}, "by_charge": {"+2": {"nearest_atoms_Å": {"Si": [2.57, 2.57, 2.6, 2.7, 2.71, 2.72, 3.08, 3.1, 3.12]}, "guest_off_its_site_Å": 1.77, "largest_move_of_a_host_atom_Å": 0.2, "the_cell's_moment_μB": 0, "highest_filled_orbital": {"eV": -0.3, "percent_on_the_guest": 12}, "lowest_empty_orbital": {"eV": 0.57, "percent_on_the_guest": 20}}, "0": {"nearest_atoms_Å": {"Si": [2.54, 2.54, 2.57, 2.61]}, "largest_move_of_a_host_atom_Å": 0.31, "the_cell's_moment_μB": 0, "highest_filled_orbital": {"eV": -0.05, "percent_on_the_guest": 32}, "lowest_empty_orbital": {"eV": 1.16, "percent_on_the_guest": 32}}}}, "HSE06": {"moments_and_shares": "Hirshfeld's and Voronoi's, in our DFT code", "nearest_atoms_of_the_replaced_atom_Å": {"Si": [2.35, 2.35, 2.36, 2.36]}, "by_charge": {"0": {"nearest_atoms_Å": {"Si": [2.55, 2.55, 2.57, 2.61]}, "largest_move_of_a_host_atom_Å": 0.32, "the_cell's_moment_μB": 0, "highest_filled_orbital": {"eV": -0.11, "percent_on_the_guest": 16}, "lowest_empty_orbital": {"eV": 1.55, "percent_on_the_guest": 7}}}}, "DD-RSH-CAM": {"moments_and_shares": "Hirshfeld's and Voronoi's, in our DFT code", "nearest_atoms_of_the_replaced_atom_Å": {"Si": [2.35, 2.35, 2.36, 2.36]}, "by_charge": {"0": {"nearest_atoms_Å": {"Si": [2.55, 2.55, 2.57, 2.62]}, "largest_move_of_a_host_atom_Å": 0.34, "the_cell's_moment_μB": 0, "highest_filled_orbital": {"eV": -0.07, "percent_on_the_guest": 17}, "lowest_empty_orbital": {"eV": 1.5, "percent_on_the_guest": 6}}}}}, "structure": {"host": {"relaxed_in": "r²SCAN", "relaxed_by": "our DFT code", "origin_choice": 2, "cell": {"a": 5.444}, "sites": [["Si", "8a", 0.125, 0.125, 0.125]], "starting_structure": "a measured one from the Crystallography Open Database"}, "defect_in_r²SCAN": {"supercell_vectors_Å": [[8.167, -8.167, 0.0], [8.167, 0.0, 8.167], [0.0, -8.167, 8.167]], "the_16_nearest_atoms_from_the_guest_by_charge_Å": {"+2": [["Si", -2.54, -0.25, -0.29], ["Si", 0.26, 2.54, -0.29], ["Si", 0.37, -0.34, 2.55], ["Si", -1.08, -1.72, -1.78], ["Si", 1.79, -1.75, 1.04], ["Si", 1.74, 1.13, -1.77], ["Si", 0.32, -3.04, -0.34], ["Si", 3.07, -0.28, -0.34], ["Si", 0.33, -0.29, -3.09], ["Si", -2.33, 2.35, 2.28], ["Si", -1.04, -1.73, 3.77], ["Si", -3.79, -1.71, 1.02], ["Si", 1.76, 1.06, 3.77], ["Si", 1.73, 3.81, 1.02], ["Si", -3.79, 1.06, -1.75], ["Si", -1.04, 3.81, -1.74]], "0": [["Si", -1.47, 1.62, 1.3], ["Si", 1.62, -1.47, 1.3], ["Si", -1.36, -1.36, -1.7], ["Si", 1.43, 1.44, -1.64], ["Si", 0.05, -2.7, 2.53], ["Si", -2.7, 0.06, 2.53], ["Si", -2.68, -2.67, -0.25], ["Si", 2.83, 0.08, 2.54], ["Si", 0.09, 2.83, 2.54], ["Si", 2.81, -2.69, -0.26], ["Si", -2.69, 2.81, -0.26], ["Si", 2.78, 2.78, -0.25], ["Si", -2.67, 0.07, -2.96], ["Si", 0.08, -2.67, -2.96], ["Si", 2.78, 0.06, -2.95], ["Si", 0.05, 2.78, -2.95]]}}}, "notes": {"on all the methods": ["Charges from +2 to −2 were calculated, in a supercell of 54 atoms whose images lie 11.5 Å apart. There, at one mean-value k-point, away from Γ, VASP relaxed 66 defect structures with PBEsol, and then, with r²SCAN, the best at each charge that the defect held. A relaxation stops, often at its first step in the second functional, once it is predicted to gain under 4 meV more in the first or 8 meV in the second (16 after its first step), and that gain is counted. One that runs out of steps may have up to 50 meV left. The size correction (after Kumagai and Oba) uses a static permittivity of 11.7. Of the structures in PBEsol, 36 began from random distortions, at charges of +2, +1 and 0. Where PBEsol left other forms near the best there, the lowest few were relaxed in r²SCAN too. Last, four in PBEsol began from the best structure of a nearby charge. That stage found no clearly lower state that is counted. Since the first supercell's size can decide between close structures, one more of them, at a charge of +2, was relaxed in r²SCAN in a larger one too. So were two that came of relaxing a winner's structure at a nearby charge in the first supercell, at charges of +1 and 0. For the charge +2 such a structure lies 0.38 eV (34% of HSE06's gap) below the earlier choice there, and 0.11 eV above it in the first supercell. It takes that one's place in both cells. Of those, one gave no usable comparison. Unless it was supplied later, a structure that was replaced didn't go on to the hybrids, in which it could be the lower. After all that, one more structure was supplied, since other runs of ours suggested a lower state or a further stable charge. At 0 there was one with the guest on its site, and its four neighbours moved outwards. That one was relaxed in r²SCAN in the first supercell and, if it was sound there, in the larger one, which decides. That lowered r²SCAN's own state by 0.14 eV at 0. No such find was supplied at other charges, whose changes in the larger supercell stay as they were.", "Only the nearest neighbours are listed, so longer bonds may be left out.", "Every value leaves out spin–orbit coupling, which in r²SCAN narrows the host's gap by 0.02 eV (2%). It is strong in the 5d shell of Hf, so any level or spin that involves that shell is less sure.", "The host was relaxed with its symmetry kept. On a coarser k-mesh that both codes took, VASP's gap with the supercell's PAW files differs from our DFT code's in HSE06 by +0.010 eV (+0.9%), and in DD-RSH-CAM by +0.034 eV (+3.1%).", "DD-RSH-CAM's share of exact exchange comes from the electronic permittivity in r²SCAN, and wasn't made self-consistent. Fitted to the screening in the random-phase approximation on r²SCAN's bands, its inverse range is 1.23 Å⁻¹.", "The search can still miss a lower structure. In 91 settled defects of a random sample, twelve further random starting structures at each charge that they held lowered the least energy at some Fermi level by over 0.1 eV in 11, in r²SCAN's first supercell. The median of those falls was 0.4 eV (17% of the gap), and the largest 1.9 eV. Counting unstable charges too, 27 of 424 states fell by over 0.1 eV. This record's values include no such further random structures.", "To scale any error here, 0.1 eV is 8.8% of this crystal's gap in HSE06. The tests and other runs of ours that the methods' notes cite mostly used earlier builds of the programs."], "on r²SCAN": ["Aligned by the mean electrostatic potential, HSE06's valence-band top lies 0.26 eV below r²SCAN's, and its conduction-band bottom 0.09 eV above r²SCAN's, whose gap is 0.79 eV with the supercell's settings. Unless it is said below, a deep level stays put while those edges move, so its depth changes by that edge's shift.", "With r²SCAN, VASP also relaxed the states that are stable or nearly so in a larger supercell, of 128 atoms whose images lie 15.4 Å apart, and corrected them likewise. That changed their energies by +0.31 eV at +2 and +0.08 eV at 0. In that cell they and the perfect crystal were last relaxed with four k-points in place of one, which by itself changed their energies by up to 0.16 eV. One more state was run in that cell, but at a charge of +1, a carrier that was held in the first cell didn't stay localised there by our test, which can be too strict, so its energy is less sure. The results include those changes, while the structures and the relaxation that follows a capture are the first cell's. Any other charge takes the change of the nearest one that was repeated, or of that one's earlier structure where the larger cell chose another. Counting from the valence-band top, and with the structures that the larger cell chose, the first cell alone gave (+1/0) at 0.32 eV. A still larger cell might move (+2/0) by up to as much again, either way.", "The level (+2/0) takes more than one electron at once (negative U), and there the charge +1 lies 0.15 eV higher.", "At a charge of 0, it has 4 Si at 2.54 to 2.61 Å, where Si had 4 Si at 2.36 Å. At a charge of +2, it has 9 Si at 2.57 to 3.12 Å, where Si had 4 Si at 2.36 Å (of which 1 Si is now 4.02 Å away), and lies 1.8 Å off the site.", "The following capture's numbers are only for information, and aren't settled, since a carrier didn't stay localised in the larger supercell. At a charge of +2 the defect can capture an electron from the conduction-band bottom, which frees 0.98 eV. Its luminescence isn't settled, since in one parabola the forces would account for under half of the relaxation within the cell (as where a bond forms or breaks, or more rarely where one k-point sets the two states' unlike orientations apart in energy), so these numbers are only for information. The atoms then move, by 12.7 amu^½ Å in mass-weighted distance, and give 0.52 eV to phonons, so the emission peaks at 0.47 eV. Any error in HSE06's gap passes into these energies. So this capture's relaxation probably includes a step from one well to another, which one pair of parabolas doesn't describe, and no phonon energy, Huang–Rhys factor, barrier or width is given. This capture is at the level (+2/+1), 0.16 eV above the valence-band top and 0.98 eV below the conduction-band bottom. That isn't among the levels above, since the state at a charge of +1 misses being stable by 0.15 eV where it comes nearest. In that state, with one unpaired electron and 42% of the atoms' spin on one Hf, it has 4 Si at 2.55 to 2.80 Å, where Si had 4 Si at 2.36 Å, and lies 0.8 Å off the site.", "Where Hf has a partly filled d or f shell, its levels are less sure, since r²SCAN misplaces such a shell. That near the valence-band top, and at so high a charge, (+2/0) may not lie in the gap at all, given the error of the correction for the cell's size.", "With the Fermi level at the valence-band top, the formation energy is 7.71 eV at a charge of −2. By these runs that charge is never stable, and in a larger cell the defect may not keep it.", "The level (+2/0) lies inside r²SCAN's own valence band, and would leave the gap if it moved with that edge to HSE06's.", "The chemical potentials rest on energies at 0 K in r²SCAN, by our DFT code, of the elements, the host and any competing phases, each relaxed within its symmetry and searched for lower magnetic states in small cells. Those phases were picked from lists of known and predicted crystals by earlier calculations and learned potentials' estimates, so one may have been missed. Unmeasured cells that seem to be only the host with a little of the guest weren't counted."], "on HSE06": ["Our DFT code then relaxed the perfect cell and six of the defect's structures in HSE06, on the same lattice. The perfect cell's atoms hardly moved. The valence-band top is the perfect cell's highest level, moved by HSE06's step from its k-point to the true top, and the gap of 1.1 eV is HSE06's by our DFT code.", "At each structure's end our DFT code searched for a lower electronic state, with the net spin free. The atoms were held in that search, so it can miss a state that is lower only once they have moved. For the states that count it found none more than 0.03 eV lower.", "Last, this hybrid relaxed the defect straight from each supplied structure. At 0 that gave the state that counts, whose gain on relaxing is from there.", "With r²SCAN, VASP also relaxed the states that are stable or nearly so in a larger supercell, of 128 atoms whose images lie 15.4 Å apart, and corrected them likewise. That changed their energies by +0.31 eV at +2 and +0.08 eV at 0. In that cell they and the perfect crystal were last relaxed with four k-points in place of one, which by itself changed their energies by up to 0.16 eV. One more state was run in that cell, but at a charge of +1, a carrier that was held in the first cell didn't stay localised there by our test, which can be too strict, so its energy is less sure. HSE06 wasn't run in that cell, and its energies at those charges are given the same changes. A still larger cell might move a level by up to as much again, either way. Any other charge takes the change of the nearest one that was repeated, or of that one's earlier structure where the larger cell chose another.", "The defect is neutral at every Fermi level, with no level found in the gap. No positive state was found to be stable in the gap (though the crossing (+2/0) lies only 0.07 eV inside the valence band). No negative state was found to be stable in the gap.", "Counting from the valence-band top, the study from r²SCAN's energies, in the same gap, has (+2/0) at 0.01 eV.", "At a charge of 0, it has 4 Si at 2.55 to 2.61 Å, where Si had 4 Si at 2.36 Å.", "At a charge of +2 it can rearrange, but the best such structure that was found misses being stable by 0.14 eV where it comes nearest: it has 9 Si at 2.56 to 3.12 Å, where Si had 4 Si at 2.36 Å (of which 1 Si is now 4.06 Å away), and lies 1.8 Å off the site.", "The defect's own relaxation in HSE06 gained 0.01 eV at +2, 0.03 eV at +1, 0.18 eV at 0, 0.01 eV at −1 and 0.01 eV at −2.", "Where Hf has a partly filled d or f shell, its levels are less sure, since its starting structures and spins come mostly from semilocal functionals, and a hybrid too can misplace such a shell."], "on DD-RSH-CAM": ["Our DFT code then relaxed the perfect cell and six of the defect's structures in DD-RSH-CAM, on the same lattice. The perfect cell's atoms hardly moved. The valence-band top is the perfect cell's highest level, moved by DD-RSH-CAM's step from its k-point to the true top, and the gap of 1.1 eV is DD-RSH-CAM's by our DFT code. DD-RSH-CAM's share of exact exchange falls from 100% at short range to 8% at long range, which is the inverse of the crystal's electronic permittivity, and is half way between at 0.4 Å.", "At each structure's end our DFT code searched for a lower electronic state, with the net spin free. The atoms were held in that search, so it can miss a state that is lower only once they have moved. For the states that count it found none more than 0.03 eV lower.", "Last, this hybrid relaxed the defect straight from each supplied structure. At 0 that gave the state that counts, whose gain on relaxing is from there.", "With r²SCAN, VASP also relaxed the states that are stable or nearly so in a larger supercell, of 128 atoms whose images lie 15.4 Å apart, and corrected them likewise. That changed their energies by +0.31 eV at +2 and +0.08 eV at 0. In that cell they and the perfect crystal were last relaxed with four k-points in place of one, which by itself changed their energies by up to 0.16 eV. One more state was run in that cell, but at a charge of +1, a carrier that was held in the first cell didn't stay localised there by our test, which can be too strict, so its energy is less sure. DD-RSH-CAM wasn't run in that cell, and its energies at those charges are given the same changes. A still larger cell might move a level by up to as much again, either way. Any other charge takes the change of the nearest one that was repeated, or of that one's earlier structure where the larger cell chose another.", "The defect is neutral at every Fermi level, with no level found in the gap. No positive state was found to be stable in the gap (though the crossing (+2/0) lies only 0.02 eV inside the valence band). No negative state was found to be stable in the gap.", "Counting from the valence-band top, the study from r²SCAN's energies, in HSE06's gap of 1.1 eV, has (+2/0) at 0.01 eV. That puts (+2/0) 1.13 eV below HSE06's conduction-band bottom.", "At a charge of 0, it has 4 Si at 2.55 to 2.62 Å, where Si had 4 Si at 2.36 Å, and lies 0.3 Å off the site.", "At a charge of +2 it can rearrange, but the best such structure that was found misses being stable by 0.04 eV where it comes nearest: it has 9 Si at 2.56 to 3.12 Å, where Si had 4 Si at 2.36 Å (of which 1 Si is now 4.03 Å away), and lies 1.8 Å off the site.", "The defect's own relaxation in DD-RSH-CAM gained 0.01 eV at +2, 0.02 eV at +1, 0.20 eV at 0, 0.02 eV at −1 and 0.01 eV at −2.", "Where Hf has a partly filled d or f shell, its levels are less sure, since its starting structures and spins come mostly from semilocal functionals, and a hybrid too can misplace such a shell."]}, "run_times": ["HSE06 single point, with a search for lower states, in our DFT code (54 atoms): 11 s on one H100.", "HSE06 relaxation, with a search for lower states, in our DFT code, 3 runs (54 atoms): 13 to 20 s each on one H200.", "HSE06 band edges of the host in our DFT code (2 atoms): 4 s on 16 vCPUs (AMD EPYC).", "HSE06 relaxation, with a search for lower states, in our DFT code, 2 runs (54 atoms): 118 to 124 s each on 8 vCPUs (AMD EPYC, Intel Xeon).", "HSE06 relaxation, with a search for lower states, in our DFT code, 2 runs (54 atoms): 13 to 14 s each on one H100.", "DD-RSH-CAM single point, with a search for lower states, in our DFT code (54 atoms): 16 s on one H100.", "DD-RSH-CAM relaxation, with a search for lower states, in our DFT code, 3 runs (54 atoms): 11 to 24 s each on one H100.", "DD-RSH-CAM band edges of the host in our DFT code (2 atoms): 5 s on 16 vCPUs (AMD EPYC).", "DD-RSH-CAM relaxation, with a search for lower states, in our DFT code, 2 runs (54 atoms): 125 to 179 s each on 8 vCPUs (AMD EPYC).", "DD-RSH-CAM relaxation, with a search for lower states, in our DFT code, 2 runs (54 atoms): 18 to 19 s each on one H200.", "HSE06 single point of a reference in our DFT code, 2 runs (2 atoms): 7 to 21 s each on 8 vCPUs (AMD EPYC).", "r²SCAN single point, with a search for lower states, in our DFT code, 3 runs (54 atoms): 35 to 236 s each on 8 vCPUs (AMD EPYC, Intel Xeon).", "r²SCAN single point of a reference in our DFT code, 2 runs (2 atoms): 2 to 9 s each on 8 vCPUs (AMD EPYC, Intel Xeon)."]}